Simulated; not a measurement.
{"formula": "Mg2CdO2(SO4)", "space_group": "P-1", "property": "effective masses", "method": {"name": "r²SCAN without spin–orbit coupling or phonons, as the bare bands' conductivity masses, averaged over each edge's carriers at 300 K", "program": "The DFT code and BoltzTraP2 26.3.1", "known_error": "We have no test on bands as narrow as its holes', whose masses depend strongly on the functional, and whose real carriers often hop as small polarons, while in our tests the electrons' masses of 12 semiconductors were 8% off HSE06's."}, "notes": ["A carrier's mass is the harmonic mean over directions.", "The distance to the next band is the least at one k-point, among the states within 0.1 eV of the edge.", "The remaining notes are on the crystal's structure and ground state.", "The gap in r²SCAN is typically 20 to 30% too narrow, by our tests."], "values": {"electron_mass_mₑ": 0.49, "electron_masses_by_direction_mₑ": {"at 18° from [110]": 0.43, "at 19° from [01−1]": 0.49, "at 12° from [1−1−1]": 0.55}, "electron_density_of_states_mass_mₑ": 0.48, "effective_density_of_conduction_states_at_300_K_per_cm3": 8.3e+18, "conduction_bottom_at": "Γ", "distance_to_the_next_conduction_band_eV": 2.54, "hole_mass_mₑ": 9.7, "hole_masses_by_direction_mₑ": {"at 9° from [110]": 4.7, "at 22° from [01−1]": 14, "at 19° from [1−1−1]": 47}, "hole_density_of_states_mass_mₑ": 12, "effective_density_of_valence_states_at_300_K_per_cm3": 1e+21, "valence_top_at": "Γ", "distance_to_the_next_valence_band_eV": 0.05}, "structure": {"cell": {"a": 6.454, "b": 6.615, "c": 6.638, "alpha": 75.04, "beta": 61.46, "gamma": 88.6}, "sites": [["Mg", "2i", 0.1699, 0.2163, -0.0001], ["Mg", "2i", 0.3116, 0.6293, 0.5573], ["Cd", "2i", 0.1588, 0.168, 0.5112], ["S", "2i", 0.3074, 0.7157, 0.0375], ["O", "2i", 0.0627, 0.8179, 0.6575], ["O", "2i", 0.1533, 0.8861, 0.033], ["O", "2i", 0.2373, 0.6027, 0.2862], ["O", "2i", 0.2715, 0.5696, 0.919], ["O", "2i", 0.3353, 0.3151, 0.6444], ["O", "2i", 0.4427, 0.189, 0.0925]], "relaxed_in": "r²SCAN", "starting_structure": "a calculated one from the Open Quantum Materials Database"}, "ground_state": {"method": "r²SCAN", "program": "dft", "energy_above_hull_meV_per_atom": 44, "magnetic_order": "none"}, "run_times": {"this_property": ["r²SCAN single point with band energies, 5 runs (20 atoms, 48 k-points): from 14 s (bands at 122 k-points) to 22 s (bands at 295 k-points) on 16 vCPUs (Intel Xeon), summing to 93 s.", "BoltzTraP2, band interpolation and Boltzmann transport (20 atoms, 4 bands, 652 irreducible k-points): 10 s on 4 vCPUs (Intel Xeon).", "Together these used 25 vCPU-minutes."]}}